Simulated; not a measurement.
{"formula": "Sc5Nb", "space_group": "Cmmm", "property": "electric field gradients and quadrupole couplings", "method": {"name": "r²SCAN", "program": "dft", "known_error": "In our tests on 74 crystals, none a known magnet or with a U, 83 quadrupole couplings lay typically 10% from the measured ones, but small ones can be far off, and in four salts with nearly degenerate d orbitals Fe's Mössbauer splittings were mostly 1.6 to 3 times too large."}, "notes": ["The gradients are for atoms at rest. Vzz is the tensor's principal value of largest size. A coupling is the size of eQVzz/h, for the isotope's tabulated quadrupole moment Q (Stone, IAEA, INDC(NDS)-0833, 2021). A site's number counts its element's sites in the structure's order.", "The gradients are those of the magnetic state, whose order, uneven filling of the orbitals or slight distortion can give a site a gradient or an asymmetry that the structure's symmetry forbids. Where it makes a site's atoms differ, the largest is given. An NQR line leaves out the hyperfine field of that order, which would split it."], "caution": "Some of these results are doubtful; see the notes after them.", "values": {"sites": {"Sc1": {"Vzz_1e21_V_per_m2": 3.04, "asymmetry": 0.1, "isotope": "45Sc", "quadrupole_coupling_size_MHz": 16.2, "highest_NQR_line_MHz": 3.46}, "Sc2": {"Vzz_1e21_V_per_m2": 1.17, "asymmetry": 0.71, "isotope": "45Sc", "quadrupole_coupling_size_MHz": 6.22, "highest_NQR_line_MHz": 1.26}, "Sc3": {"Vzz_1e21_V_per_m2": 0.85, "asymmetry": 0.48, "isotope": "45Sc", "quadrupole_coupling_size_MHz": 4.53, "highest_NQR_line_MHz": 0.948}, "Nb": {"Vzz_1e21_V_per_m2": -0.48, "asymmetry": 0.22, "Vzz_axis": "along c", "isotope": "93Nb", "quadrupole_coupling_size_MHz": 3.71, "highest_NQR_line_MHz": 0.617}}}, "structure": {"cell": {"a": 4.536, "b": 13.554, "c": 4.544}, "sites": [["Sc", "2a", 0, 0, 0], ["Sc", "4i", 0, 0.3418, 0], ["Sc", "4j", 0, 0.1563, 0.5], ["Nb", "2c", 0.5, 0, 0.5]], "relaxed_in": "r²SCAN", "starting_structure": "a calculated one from the Alexandria database"}, "ground_state": {"method": "r²SCAN", "program": "dft", "energy_above_hull_meV_per_atom": 118, "magnetic_order": "ferrimagnetic", "kind_of_order_is_decided_in_this_method": false}, "notes_on_the_results": {"notes": ["By Löwdin's projections, Nb's d orbitals hold 4.68 electrons, and dxy + dx²−y² − (dxz + dyz)/2 − dz² is +0.06, with z along the axis of Vzz. These counts move charge from anions to cations, so they compare only between sites with like neighbours, and to about 0.03 electron. A positive imbalance makes Vzz more positive, but uneven p orbitals, which aren't counted, often outweigh it.", "At Sc1, Sc2 and Sc3, a coarser mesh of k-points may change the gradient by up to a quarter, or by 0.04 × 10²¹ V/m² where it is small.", "The remaining notes are on the crystal's structure and ground state.", "The magnetic order is undecided, since the lowest states are too close to rank with confidence. DFT often gives a metal weak moments that the real one lacks, so this one's may not be real."]}, "run_times": {"this_property": ["r²SCAN single point with electric field gradients, 2 runs (6 atoms, spin-polarised): 40 s (1,344 k-points) and 72 s (2,808 k-points) on 16 vCPUs (AMD EPYC).", "r²SCAN single point (6 atoms, 648 k-points, spin-polarised): 1.7 min on 4 vCPUs (AMD EPYC).", "Together these used 37 vCPU-minutes."]}}